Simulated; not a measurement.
{"formula": "MgNiIr", "space_group": "Imma", "property": "surface energy and work function", "of": {"face": "(0 1 1)", "terminations": ["half a plane of Mg, with Ir at 0.51 Å beneath it as cut", "half a plane of Mg, with Ni2Ir at 1.56 Å beneath it as cut"]}, "method": {"name": "r²SCAN on a slab", "program": "dft", "known_error": "In our r²SCAN tests on four faces of Fe and Ni, work functions were 0.25 to 1.0 eV too low, and Fe's mean surface energy matched measurement; other magnets' are untested."}, "notes": ["The slab was started in the crystal's magnetic order, and no other was tried at the face.", "The surface stress is rough: in our test on one face of a metal, it went from 0.8 to 1.9 N/m with the mesh and the thickness.", "The cut leaves half of one plane on each side, and a face that ends in a whole plane can have very different values.", "The cut breaks 23.9 Mg–Ni (2.92 to 2.96 Å), 19.1 Mg–Ir (2.86 to 2.94 Å), 9.6 Mg–Mg (2.97 to 3.12 Å), 9.6 Ni–Ir (2.49 Å) and 4.8 Ir–Ir (2.56 Å) bonds per nm², for the two new faces together.", "The slab's two sides differ, so its energy and stress are their means, and any pair of numbers is in the order of the terminations.", "The slab is bare and stoichiometric. A learned potential (PET-OMat) chose its cut and starting positions, from which r²SCAN relaxed it, with its middle held. A reconstruction may have been missed, and no other thickness was tried.", "The values leave out spin–orbit coupling."], "caution": "The crystal's structure or ground state is in some doubt; see the notes after the results.", "values": {"mean_surface_energy_J_per_m2": 2.03, "work_function_eV": [4.1, 3.99], "mean_tensile_surface_stress_averaged_over_directions_N_per_m": 2.0, "outer_atoms_move_out_from_slab_middle_A": [{"Mg": -0.23}, {"Mg": -0.38}]}, "structure": {"cell": {"a": 4.794, "b": 5.112, "c": 7.076}, "sites": [["Mg", "4e", 0, 0.25, 0.6261], ["Ni", "4c", 0.25, 0.25, 0.25], ["Ir", "4a", 0, 0, 0]], "relaxed_in": "r²SCAN", "starting_structure": "a calculated one from the Alexandria database", "slab": {"atoms": 36, "thickness_A": 12.4, "surface_cell": {"a": 4.79, "b": 8.73, "gamma": 90.0}}}, "ground_state": {"method": "r²SCAN", "program": "dft", "energy_above_hull_meV_per_atom": 15, "magnetic_order": "ferromagnetic", "kind_of_order_is_decided_in_this_method": false}, "notes_on_the_results": {"notes": ["Another cut of this face gives 2.01 J/m², as the mean of its two sides.", "The remaining notes are on the crystal's structure and ground state.", "The magnetic order is undecided, since the lowest states are too close to rank with confidence. DFT often gives a metal weak moments that the real one lacks, so this one's may not be real."]}, "run_times": {"this_property": ["The learned potential PET-OMat, first guess at the structure, which DFT may not use (6 atoms): 10 s on 4 vCPUs (AMD EPYC).", "The learned potential PET-OMat, screening and relaxations of candidate slabs, 3 runs (at most 96 atoms): from 40 s (1 face) to 4.4 min (12 faces) on 16 vCPUs (AMD EPYC), summing to 5.8 min.", "r²SCAN relaxation in a fixed cell, 6 runs (spin-polarised, cell with vacuum): from 52 s (18 atoms, 64 k-points, 4 steps) to 16 min (36 atoms, 40 k-points, 5 steps) on 16 vCPUs, summing to 27 min.", "r²SCAN single point, 14 runs (spin-polarised): from 55 s (6 atoms, 2,508 k-points) to 6.0 min (36 atoms, 84 k-points, cell with vacuum) on 16 vCPUs, summing to 28 min.", "r²SCAN single point, 4 runs (spin-polarised): from 86 s (6 atoms, 2,057 k-points) to 6.3 min (12 atoms, 1,309 k-points) on 4 vCPUs, summing to 14 min.", "Together these used 17 vCPU-hours.", "These runs were for 6 cuts of its faces together."]}}